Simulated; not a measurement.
{"property": "core-level binding energies and their shifts (XPS)", "surface": "bare Ru(0001)", "species": "Sn(NMe2)4 (tetrakis(dimethylamido)tin), adsorbed whole. Its Sn is bonded to 2 Ru of the surface; 2 of its N are each bonded to 1 Ru of the surface.", "structure_from": "r²SCAN+rVV10 in our DFT code relaxed it, after a search with a learned potential. It's the lowest structure found in which the adsorbate stays whole, but the search also met a lower product of a reaction. In that functional it lies at -4.41 eV from the clean slab and the free adsorbate.", "series": ["Core levels after adsorption of the compounds M(NMe2)4 on bare Ru(0001), changing the central atom M", "Core levels after adsorption of Sn(NMe2)4 on the close-packed faces of bare metals, changing the metal", "Core levels after adsorption of Sn(NMe2)4 on the metals, nitrides and oxides that meet in selective deposition, changing the surface", "Core levels after adsorption of Sn(NMe2)4 on Ru(0001), changing how the surface is ended"], "slab": "The slab was cut from the bulk crystal, with 4 atomic layers. The lowest 2 are held at the bulk's places. Here its cell has 64 Ru, Sn, 8 C, 4 N and 24 H in all, on 1.01 nm², which makes 0.99 of the added species per nm².", "definition": "A binding energy is the energy that takes one electron out of that atom's core shell, with the other electrons relaxed and the nuclei held, as in the main line of an X-ray photoelectron spectrum (XPS). It counts from the Fermi level. For a shift from a gas, the clean face's work function is added. A shift is this line less the other, so that a positive one is a higher binding energy. Its initial-state part is the change in the depth of the shell's Kohn–Sham level without a hole, and its final-state part is the rest, which is negative where the hole is better screened. Satellites, multiplets and vibrations are left out.", "method": "Plane-wave PAW DFT in VASP 6.6.1, in r²SCAN, RPBE and PBEsol, all on that one structure, with a cutoff of 450 eV, real-space projectors, Gaussian smearing of 0.15 eV, a shifted 3×3 mesh, and the Coulomb kernel cut off across the vacuum. The PAW files are Ru, Sn_d, C, N_GW and H. Each energy is the difference of two self-consistent total energies, with and without the hole (ΔSCF). The hole is spherical and has no spin, and the rest of the core is frozen. The runs have no spin. The electron goes to the Fermi level. Our own classical correction, for a charge and its mirror image with the calculated dipole, takes out the repulsion of the hole's periodic images. Charges are Bader's, from critic2, and count the hole's own. They're only a rough guide to a shift, since a hole makes its atom's basin swell, and the border between two atoms of one element moves easily. So a species' gain of Bader electrons overstates what the hole draws from the slab, most of all where its atom is bonded to the surface. A bond here is a distance within about 0.4 Å of the sum of two covalent radii.", "scale": "The calculation gives only differences, so each functional is made to match one measured line of each element, which no shift depends on: Sn 3d5/2 at 484.9 eV from the Fermi level in white tin (as given by the X-Ray Data Booklet); N 1s at 405.52 eV in NH3 gas (as given by Jana and Herbert, 2023); C 1s at 290.84 eV in CH4 gas (as given by Wang and Chong, 2025); Ru 3d5/2 at 280 eV from the Fermi level in ruthenium (as given by the X-Ray Data Booklet).", "known_errors": "Our lab check was on faces of metals, clean and with atoms or small molecules. r²SCAN missed 19 measured shifts of the substrate's own top atoms by 0.07 eV on average, or 20% of their mean size (RPBE by 0.06 eV and PBEsol by 0.06 eV), and by 0.1 at most, and had the right sign in 15 of the 15 of 0.2 eV or more. It missed 34 binding energies by 0.20 eV on average, or 0.05% (RPBE by 0.26 eV and PBEsol by 0.27 eV), and by 0.7 at most. In a change of those from one species or surface to another it missed by 0.29 eV, or 23% of the changes' mean size. That met our own marks. It had no case like this one, with such a species on this sort of substrate, so these values' errors may be larger. The scale of Sn is set in a metallic crystal, and carries over to other materials less well. On such scales r²SCAN's binding energies of gases were off from measurements by -0.1 to +0.1 eV for Sn, -1.2 to -0.3 eV for Ti, -1.1 to -0.3 eV for Cr, +0.3 to +0.4 eV for Fe and +0.2 to +0.9 eV for Co (at most 0.3%), and no other element was tested. A distance between such a line and another element's has that error too, and shifts between like compounds should be surer. On the molecules by which we chose the PAW files, r²SCAN's shifts differed on average from those of all-electron PySCF, whose whole core relaxes, by 0.03 eV for Sn (1%; 5 molecules; 0.17 eV in the final-state part alone), 0.04 eV for N (1%; 8 molecules; 0.02 eV in the final-state part alone), 0.05 eV for C (1%; 10 molecules; 0.03 eV in the final-state part alone) and 0.34 eV for Ru (5%; 3 molecules; 0.07 eV in the final-state part alone). In tests on Al, Cu or Ru, a line moved by 0.02 eV on average and 0.07 at most with the holes twice as far apart, at the same coverage (6 holes, in PBEsol); by 0.01 eV on average and 0.02 at most with a finer k-mesh (6 holes, in PBEsol); by 0.04 eV on average and 0.14 at most with a cutoff of 600 eV and exact projectors (6 holes, in r²SCAN). At the top of a tall species the holes' distance moved one by 0.11 eV. No thicker slab of a metal was tested. No shift of a surface species from a free molecule was checked against measurements, and such a one also has the error of the face's vacuum level. The lines are for this coverage, and include the field of the species in the other cells. In three PBEsol tests outside metals, a quarter of the coverage moved a line by 0.14 to 0.37 eV, or 14 to 27% of the species' change to the vacuum level. A line also depends on its structure: bonds 0.02 Å shorter moved one molecule's Hf 4f by 0.22 eV.", "doubts_on_the_structure": ["It counts as whole, but has 2 Sn–N bonds stretched by over 18%, and so has gone part of the way to a reaction."], "substrate": {"about": "Its own lines are of a hole in a supercell of 96 atoms of the bulk crystal, at the slab's calculated lattice. The scales' crystals have lattices of their own, so even a pure metal's line can differ a little from the one that sets its scale.", "binding_energy_eV": {"Ru 3d5/2": {"r²SCAN": 279.99, "RPBE": 280.0, "PBEsol": 279.99}}, "clean_face's_work_function_eV": {"r²SCAN": 5.05, "RPBE": 4.87, "PBEsol": 5.17}, "work_function_with_the_species_in_r²SCAN_eV": 3.98}, "lines": [{"line": "Sn 3d5/2", "atom": "Sn1", "which_is": "Sn in Sn(NMe2)4, bonded to 4 N, and to 2 Ru of the surface", "atoms_like_it_with_itself": 1, "bond_lengths_ang": {"N": [2.07, 2.07, 2.46, 2.48], "surface Ru": [2.78, 2.78]}, "height_over_the_clean_face's_outermost_heavy_atom_ang": 2.4, "binding_energy_eV": {"r²SCAN": 485.17, "RPBE": 485.12, "PBEsol": 485.07}, "shifts": [{"from": "free Sn(NMe2)4's Sn bonded to 4 N", "eV": {"r²SCAN": -1.26, "RPBE": -1.34, "PBEsol": -1.09}, "initial-state_part_in_r²SCAN_eV": 1.12, "final-state_part_in_r²SCAN_eV": -2.38}], "in_r²SCAN": {"bader_charge_without_and_with_the_hole_e": [1.57, 1.65], "species'_gain_of_bader_electrons_with_the_hole": 0.89, "correction_for_the_hole's_images_already_included_eV": -0.01}}, {"line": "N 1s", "atom": "N2", "which_is": "N in Sn(NMe2)4, bonded to 2 C and Sn, and to Ru of the surface", "atoms_like_it_with_itself": 2, "bond_lengths_ang": {"C": [1.45, 1.45], "Sn": [2.46], "surface Ru": [2.13]}, "height_over_the_clean_face's_outermost_heavy_atom_ang": 2.2, "binding_energy_eV": {"r²SCAN": 397.59, "RPBE": 397.65, "PBEsol": 397.81}, "shifts": [{"from": "free Sn(NMe2)4's N bonded to 2 C and Sn", "eV": {"r²SCAN": -0.74, "RPBE": -0.81, "PBEsol": -0.56}, "initial-state_part_in_r²SCAN_eV": 1.79, "final-state_part_in_r²SCAN_eV": -2.53}], "in_r²SCAN": {"bader_charge_without_and_with_the_hole_e": [-1.16, -1.17], "species'_gain_of_bader_electrons_with_the_hole": 0.72, "correction_for_the_hole's_images_already_included_eV": -0.01}}, {"line": "C 1s", "atom": "C3", "which_is": "C in Sn(NMe2)4, bonded to 3 H and N", "atoms_like_it_with_itself": 4, "bond_lengths_ang": {"H": [1.09, 1.1, 1.11], "N": [1.44]}, "height_over_the_clean_face's_outermost_heavy_atom_ang": 3.5, "binding_energy_eV": {"r²SCAN": 284.76, "RPBE": 284.76, "PBEsol": 284.71}, "shifts": [{"from": "free Sn(NMe2)4's C bonded to 3 H and N", "eV": {"r²SCAN": -1.16, "RPBE": -1.26, "PBEsol": -1.06}, "initial-state_part_in_r²SCAN_eV": 0.87, "final-state_part_in_r²SCAN_eV": -2.03}], "in_r²SCAN": {"bader_charge_without_and_with_the_hole_e": [0.37, -0.76], "species'_gain_of_bader_electrons_with_the_hole": 0.58, "range_of_the_like_atoms'_initial-state_shifts_from_this_one_eV": [-0.01, 0.07], "correction_for_the_hole's_images_already_included_eV": -0.05}}, {"line": "C 1s", "atom": "C4", "which_is": "C in Sn(NMe2)4, bonded to 3 H and N", "atoms_like_it_with_itself": 4, "bond_lengths_ang": {"H": [1.1, 1.1, 1.12], "N": [1.45]}, "height_over_the_clean_face's_outermost_heavy_atom_ang": 2.7, "binding_energy_eV": {"r²SCAN": 284.82, "RPBE": 284.79, "PBEsol": 284.75}, "shifts": [{"from": "free Sn(NMe2)4's C bonded to 3 H and N", "eV": {"r²SCAN": -1.09, "RPBE": -1.23, "PBEsol": -1.02}, "initial-state_part_in_r²SCAN_eV": 1.48, "final-state_part_in_r²SCAN_eV": -2.57}], "in_r²SCAN": {"bader_charge_without_and_with_the_hole_e": [0.32, -0.78], "species'_gain_of_bader_electrons_with_the_hole": 0.6, "range_of_the_like_atoms'_initial-state_shifts_from_this_one_eV": [-0.06, 0.15], "correction_for_the_hole's_images_already_included_eV": -0.01}}, {"line": "N 1s", "atom": "N5", "which_is": "N in Sn(NMe2)4, bonded to 2 C and Sn", "atoms_like_it_with_itself": 2, "bond_lengths_ang": {"C": [1.44, 1.45], "Sn": [2.07]}, "height_over_the_clean_face's_outermost_heavy_atom_ang": 3.8, "binding_energy_eV": {"r²SCAN": 397.26, "RPBE": 397.29, "PBEsol": 397.44}, "shifts": [{"from": "free Sn(NMe2)4's N bonded to 2 C and Sn", "eV": {"r²SCAN": -1.07, "RPBE": -1.17, "PBEsol": -0.93}, "initial-state_part_in_r²SCAN_eV": 0.93, "final-state_part_in_r²SCAN_eV": -2.0}], "in_r²SCAN": {"bader_charge_without_and_with_the_hole_e": [-1.26, -1.19], "species'_gain_of_bader_electrons_with_the_hole": 0.69, "correction_for_the_hole's_images_already_included_eV": -0.07}}, {"line": "Ru 3d5/2", "atom": "Ru6", "which_is": "surface Ru bonded to 9 Ru, and to N of the species", "atoms_like_it_with_itself": 2, "bond_lengths_ang": {"Ru": "2.63 to 2.72", "species N": [2.13]}, "height_over_the_clean_face's_outermost_heavy_atom_ang": 0.1, "binding_energy_eV": {"r²SCAN": 279.85, "RPBE": 279.86, "PBEsol": 279.88}, "shifts": [{"from": "the substrate's own line", "eV": {"r²SCAN": -0.14, "RPBE": -0.13, "PBEsol": -0.11}, "initial-state_part_in_r²SCAN_eV": -0.11, "final-state_part_in_r²SCAN_eV": -0.03}], "in_r²SCAN": {"bader_charge_without_and_with_the_hole_e": [0.17, -0.13], "correction_for_the_hole's_images_already_included_eV": 0.0}}, {"line": "Ru 3d5/2", "atom": "Ru7", "which_is": "surface Ru bonded to 9 Ru, and to Sn of the species", "atoms_like_it_with_itself": 2, "bond_lengths_ang": {"Ru": "2.57 to 2.72", "species Sn": [2.78]}, "height_over_the_clean_face's_outermost_heavy_atom_ang": 0.0, "binding_energy_eV": {"r²SCAN": 279.54, "RPBE": 279.56, "PBEsol": 279.58}, "shifts": [{"from": "the substrate's own line", "eV": {"r²SCAN": -0.45, "RPBE": -0.44, "PBEsol": -0.42}, "initial-state_part_in_r²SCAN_eV": -0.41, "final-state_part_in_r²SCAN_eV": -0.04}], "in_r²SCAN": {"bader_charge_without_and_with_the_hole_e": [-0.14, -0.41], "correction_for_the_hole's_images_already_included_eV": 0.0}}], "agreement_of_the_functionals": {"shifts_whose_sign_they_agree_on": 7, "shifts_whose_sign_they_disagree_on": 0, "their_mean_span": "0.17 eV, or 20% of the shifts' mean size"}, "clean_face's_top_atoms'_binding_energies_in_r²SCAN_eV": ["Ru bonded to 9 Ru, 0.0 Å deep: 279.65", "Ru bonded to 12 Ru, 2.0 Å deep: 280.16"], "structure": {"about": "In Å, with z along the outward normal. The atoms with lines are numbered, and the rest of the species and the slab's nearest atoms follow.", "cell_ang": [[10.788, 0.0, 0.0], [-5.394, 9.343, 0.0], [0.0, 0.0, 23.0]], "atoms": ["Sn1 0.00 0.00 0.00", "N2 -2.11 -1.24 -0.21", "C3 -1.23 2.65 1.08", "C4 -3.26 -0.52 0.31", "N5 0.77 -1.31 1.41", "Ru6 -2.07 -1.19 -2.34", "Ru7 -0.71 1.16 -2.42", "N -0.73 1.34 1.41", "C -1.35 0.83 2.61", "H -2.34 2.67 1.00", "H -0.85 3.00 0.12", "H -0.95 3.38 1.85", "H -1.16 -0.24 2.73", "H -2.44 0.99 2.62", "H -0.95 1.34 3.50", "C -2.11 -2.58 0.35", "H -2.08 -2.55 1.45", "H -1.25 -3.15 0.00", "H -3.03 -3.14 0.06", "H -4.22 -0.93 -0.09", "H -3.32 -0.60 1.41", "H -3.21 0.55 0.05", "C 1.43 -0.76 2.58", "C 1.26 -2.63 1.10", "H 2.52 -0.93 2.55", "H 1.25 0.31 2.68", "H 1.07 -1.25 3.50", "H 2.36 -2.66 0.99", "H 0.85 -3.00 0.16", "H 1.00 -3.34 1.90", "C 2.15 2.60 0.30", "N 2.13 1.25 -0.23", "C 3.30 0.55 0.24", "H 2.19 2.60 1.40", "H 1.26 3.16 0.00", "H 3.04 3.17 -0.05", "H 3.43 0.66 1.32", "H 4.24 0.96 -0.22", "H 3.25 -0.52 0.00", "Ru 2.01 1.18 -2.35", "Ru 4.71 1.16 -2.42", "Ru -2.03 -5.83 -2.42", "Ru -4.77 -1.19 -2.42", "Ru 3.34 -1.21 -2.42", "Ru -0.69 -3.52 -2.42", "Ru 0.62 3.51 -2.43", "Ru -3.42 -3.53 -2.42", "Ru -3.40 1.18 -2.42", "Ru -2.06 1.94 -4.47", "Ru 0.65 1.93 -4.48", "Ru -0.71 -0.40 -4.48", "Ru -2.05 -2.74 -4.47", "Ru -3.40 -0.40 -4.47", "Ru -2.06 3.50 -2.41", "Ru 0.65 -1.18 -2.43", "Ru 1.99 -3.52 -2.41"]}, "run_times": ["the ground state of a slab in VASP, in PBEsol and then RPBE and then r²SCAN (101 atoms): 1,643 s on 16 vCPUs (AMD EPYC).", "a core hole of a slab in VASP, in PBEsol and then RPBE and then r²SCAN, 7 runs (101 atoms): 1,356 to 3,305 s each on 16 vCPUs (AMD EPYC, Intel Xeon)."]}